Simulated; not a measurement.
{"material": "ZnO/Mg₀.₁₂₅Cd₀.₀₆₂₅Zn₀.₈₁₂₅O on GaN(10−10)", "family": "junctions of wurtzite nitrides and oxides", "design": {"substrate": "GaN", "face": "10-10", "first": "ZnO", "second": "Mg0.125Cd0.0625Zn0.8125O"}, "junction": "ZnO/Mg₀.₁₂₅Cd₀.₀₆₂₅Zn₀.₈₁₂₅O on GaN(10−10)", "substrate": "GaN", "face": "10-10", "method": "VASP. Each layer is strained to the substrate's lattice and relaxed in r²SCAN+rVV10. Its band edges are HSE06's, plus the shift that spin–orbit coupling gives the valence edge in r²SCAN. A superlattice of the two, relaxed in r²SCAN, lines them up. An alloy's conduction edge is the centre of its lowest unfolded valley.", "check_against_measurements": {"summary": "Against ten measured wurtzite junctions, all with GaN or ZnO as one side, changes in the barrier for holes were worse than predicting none. That comes from ScAlN on GaN, which missed a second-hand value (Jin et al., 2020, as quoted by Lonergan et al., 2026) by 0.79 eV. Our DFT code gives the same barrier within 0.01, and the cause is unchecked. Scandium was left out of these rules after that was seen. The other nine missed by 0.07 on average, where their measured barriers average only 0.11 and none is over 0.25, so they miss the bar too. Of four barriers for electrons, two came out at about half the measured value, and one at over twice it. Larger barriers are unchecked, and the gaps weren't scored.", "properties": {"barrier for electrons": {"bar": "missed, with only four measured junctions against the six needed, which were 0.18 eV off on barriers that average 0.33", "least_change_taken_as_resolved": "0.35 eV"}, "barrier for holes": {"bar": "missed, with an error in a change of 0.25 eV, or 0.09 without one junction with scandium, where predicting no change has 0.17 and the bar is half of that", "least_change_taken_as_resolved": "0.35 eV"}}, "failed": {"barrier for holes, counting one junction with scandium, which was then left out of the family": "an error in a change of 0.25 eV, against a bar of 0.09 and 0.17 for predicting no change"}}, "limits": "The atoms are at rest and the interfaces abrupt. Each layer is taken as coherent and uniform, whether or not it could be grown so. This method's gaps are mostly too small, by up to about 0.3 eV in cubic III–V compounds, 0.5 in cubic II–VI ones and 0.9 in ZnO, so it can close a narrow gap that is really open. An alloy's small cell can split its top valence bands without any strain, which lifts its valence edge. The small cell also mixes the valleys, so the conduction edge can lie 0.3 eV above the cell's lowest level, and is then uncertain by about 0.1.", "definition": "A barrier is the step in energy that a carrier meets in passing from the first layer into the second, as the mean of the superlattice's two interfaces. For electrons it is the second layer's conduction edge less the first's, and for holes the first layer's valence edge less the second's.", "barriers_eV": {"HSE06": {"electrons": 0.009, "holes": 0.059}, "HSE06 with spin–orbit coupling": {"electrons": 0.009, "holes": 0.061}}, "alignment_as_calculated": "of type I, with both carriers in the first layer, though its smaller barrier is near enough to zero for the method's error to change the type", "first_layer": {"material": "ZnO", "cell": "four atoms", "unstrained_a_by_Vegards_law_A": 3.228, "mean_strain_in_plane_percent": -1.03, "strain_along_growth_axis_percent": 1.32, "mean_tensile_stress_in_plane_GPa": -1.8, "mean_bond_lengths_A": {"Zn–O": 1.965}, "band_gap_eV": {"HSE06": 2.481, "HSE06 with spin–orbit coupling": 2.475}, "HSE06_valleys_above_conduction_edge_eV": {"Γ": [0.0], "U": [4.81, 4.86, 4.81], "M": [5.31, 5.43, 5.31], "K": [6.89]}, "r2SCAN_splitting_of_top_two_valence_bands_eV": 0.074, "structure_before_relaxing": {"cell_A": [[5.181, 0.0, 0.0], [0.0, 3.182, 0.0], [0.0, -1.591, 2.813]], "symbols": ["Zn", "O", "Zn", "O"], "positions_A": [[1.295, 0.0, 1.875], [3.238, 0.0, 1.875], [3.886, 1.591, 0.938], [0.648, 1.591, 0.938]]}, "structure_after_relaxing": {"cell_A": [[5.181, 0.0, 0.0], [0.0, 3.182, 0.0], [0.0, -1.591, 2.832]], "symbols": ["Zn", "O", "Zn", "O"], "positions_A": [[1.282, 0.001, 1.894], [3.251, -0.001, 1.909], [3.872, 1.59, 0.938], [0.661, 1.592, 0.923]]}}, "second_layer": {"material": "Mg0.125Cd0.0625Zn0.8125O", "cell": "one special quasirandom structure of 32 atoms", "unstrained_a_by_Vegards_law_A": 3.252, "mean_strain_in_plane_percent": -1.74, "strain_along_growth_axis_percent": 2.11, "mean_tensile_stress_in_plane_GPa": -2.7, "mean_bond_lengths_A": {"Cd–O": 2.149, "Mg–O": 1.955, "Zn–O": 1.968}, "band_gap_eV": {"HSE06": 2.549, "HSE06 with spin–orbit coupling": 2.544}, "HSE06_valleys_above_conduction_edge_eV": {"Γ": [0.0], "U": [4.66, 4.73, 4.66], "M": [5.1, 5.27, 5.06], "K": [6.55]}, "r2SCAN_splitting_of_top_two_valence_bands_by_strain_and_the_cells_low_symmetry_eV": 0.1, "structure_before_relaxing": {"cell_A": [[10.362, 0.0, 0.0], [0.0, 6.364, 0.0], [0.0, -3.182, 5.692]], "symbols": ["Mg", "O", "Zn", "O", "Zn", "O", "Mg", "O", "Zn", "O", "Zn", "O", "Zn", "O", "Zn", "O", "Zn", "O", "Zn", "O", "Zn", "O", "Zn", "O", "Zn", "O", "Zn", "O", "Cd", "O", "Zn", "O"], "positions_A": [[1.295, 0.0, 1.897], [3.238, 0.0, 1.897], [3.886, 1.591, 0.949], [0.648, 1.591, 0.949], [1.295, -1.591, 4.744], [3.238, -1.591, 4.744], [3.886, 0.0, 3.795], [0.648, 0.0, 3.795], [1.295, 3.182, 1.897], [3.238, 3.182, 1.897], [3.886, 4.773, 0.949], [0.648, 4.773, 0.949], [1.295, 1.591, 4.744], [3.238, 1.591, 4.744], [3.886, 3.182, 3.795], [0.648, 3.182, 3.795], [6.476, 0.0, 1.897], [8.419, 0.0, 1.897], [9.067, 1.591, 0.949], [5.829, 1.591, 0.949], [6.476, -1.591, 4.744], [8.419, -1.591, 4.744], [9.067, 0.0, 3.795], [5.829, 0.0, 3.795], [6.476, 3.182, 1.897], [8.419, 3.182, 1.897], [9.067, 4.773, 0.949], [5.829, 4.773, 0.949], [6.476, 1.591, 4.744], [8.419, 1.591, 4.744], [9.067, 3.182, 3.795], [5.829, 3.182, 3.795]]}, "structure_after_relaxing": {"cell_A": [[10.362, 0.0, 0.0], [0.0, 6.364, 0.0], [0.0, -3.182, 5.752]], "symbols": ["Mg", "O", "Zn", "O", "Zn", "O", "Mg", "O", "Zn", "O", "Zn", "O", "Zn", "O", "Zn", "O", "Zn", "O", "Zn", "O", "Zn", "O", "Zn", "O", "Zn", "O", "Zn", "O", "Cd", "O", "Zn", "O"], "positions_A": [[1.264, 0.008, 1.908], [3.211, 0.016, 1.945], [3.877, 1.571, 0.945], [0.634, 1.583, 0.932], [1.277, -1.589, 4.83], [3.243, -1.589, 4.835], [3.818, -0.025, 3.808], [0.719, -0.013, 3.788], [1.278, 3.164, 1.911], [3.241, 3.158, 1.934], [3.802, 4.784, 0.963], [0.705, 4.774, 0.945], [1.265, 1.586, 4.81], [3.259, 1.57, 4.817], [3.801, 3.183, 3.824], [0.707, 3.191, 3.798], [6.469, 0.013, 1.948], [8.454, 0.001, 1.944], [9.026, 1.602, 0.929], [5.866, 1.59, 0.922], [6.447, -1.582, 4.789], [8.431, -1.587, 4.801], [9.11, -0.022, 3.808], [5.759, -0.091, 3.746], [6.442, 3.178, 1.938], [8.43, 3.187, 1.942], [9.101, 4.768, 0.974], [5.76, 4.785, 1.091], [6.5, 1.598, 4.842], [8.672, 1.597, 4.817], [9.101, 3.214, 3.795], [5.761, 3.288, 3.746]]}}, "superlattice_before_relaxing": {"cell_A": [[10.362, 0.0, 0.0], [0.0, 6.364, 0.0], [0.0, 0.0, 22.833]], "symbols": ["Zn", "O", "Zn", "O", "Zn", "O", "Zn", "O", "Zn", "O", "Zn", "O", "Zn", "O", "Zn", "O", "Zn", "O", "Zn", "O", "Zn", "O", "Zn", "O", "Zn", "O", "Zn", "O", "Zn", "O", "Zn", "O", "Zn", "O", "Zn", "O", "Zn", "O", "Zn", "O", "Zn", "O", "Zn", "O", "Zn", "O", "Zn", "O", "Zn", "O", "Zn", "O", "Zn", "O", "Zn", "O", "Zn", "O", "Zn", "O", "Zn", "O", "Zn", "O", "Mg", "O", "Zn", "O", "Zn", "O", "Mg", "O", "Zn", "O", "Zn", "O", "Zn", "O", "Zn", "O", "Zn", "O", "Zn", "O", "Zn", "O", "Zn", "O", "Zn", "O", "Zn", "O", "Cd", "O", "Zn", "O", "Mg", "O", "Zn", "O", "Zn", "O", "Mg", "O", "Zn", "O", "Zn", "O", "Zn", "O", "Zn", "O", "Zn", "O", "Zn", "O", "Zn", "O", "Zn", "O", "Zn", "O", "Zn", "O", "Cd", "O", "Zn", "O"], "positions_A": [[1.282, 0.001, 1.894], [3.251, 6.363, 1.909], [3.872, 1.59, 0.938], [0.661, 1.592, 0.923], [1.282, 4.774, 4.727], [3.251, 4.772, 4.742], [3.872, 6.363, 3.771], [0.661, 0.001, 3.756], [1.282, 3.183, 7.559], [3.251, 3.181, 7.574], [3.872, 4.772, 6.603], [0.661, 4.774, 6.588], [1.282, 1.592, 10.392], [3.251, 1.59, 10.407], [3.872, 3.181, 9.436], [0.661, 3.183, 9.421], [1.282, 3.183, 1.894], [3.251, 3.181, 1.909], [3.872, 4.772, 0.938], [0.661, 4.774, 0.923], [1.282, 1.592, 4.727], [3.251, 1.59, 4.742], [3.872, 3.181, 3.771], [0.661, 3.183, 3.756], [1.282, 0.001, 7.559], [3.251, 6.363, 7.574], [3.872, 1.59, 6.603], [0.661, 1.592, 6.588], [1.282, 4.774, 10.392], [3.251, 4.772, 10.407], [3.872, 6.363, 9.436], [0.661, 0.001, 9.421], [6.463, 0.001, 1.894], [8.432, 6.363, 1.909], [9.054, 1.59, 0.938], [5.842, 1.592, 0.923], [6.463, 4.774, 4.727], [8.432, 4.772, 4.742], [9.054, 6.363, 3.771], [5.842, 0.001, 3.756], [6.463, 3.183, 7.559], [8.432, 3.181, 7.574], [9.054, 4.772, 6.603], [5.842, 4.774, 6.588], [6.463, 1.592, 10.392], [8.432, 1.59, 10.407], [9.054, 3.181, 9.436], [5.842, 3.183, 9.421], [6.463, 3.183, 1.894], [8.432, 3.181, 1.909], [9.054, 4.772, 0.938], [5.842, 4.774, 0.923], [6.463, 1.592, 4.727], [8.432, 1.59, 4.742], [9.054, 3.181, 3.771], [5.842, 3.183, 3.756], [6.463, 0.001, 7.559], [8.432, 6.363, 7.574], [9.054, 1.59, 6.603], [5.842, 1.592, 6.588], [6.463, 4.774, 10.392], [8.432, 4.772, 10.407], [9.054, 6.363, 9.436], [5.842, 0.001, 9.421], [1.264, 0.008, 13.238], [3.211, 0.016, 13.275], [3.877, 1.571, 12.275], [0.634, 1.583, 12.262], [1.277, 4.775, 16.16], [3.243, 4.775, 16.165], [3.818, 6.339, 15.138], [0.719, 6.351, 15.118], [1.278, 3.164, 13.241], [3.241, 3.158, 13.264], [3.802, 4.784, 12.293], [0.705, 4.774, 12.275], [1.265, 1.586, 16.14], [3.259, 1.57, 16.147], [3.801, 3.183, 15.154], [0.707, 3.191, 15.128], [6.469, 0.013, 13.278], [8.454, 0.001, 13.274], [9.026, 1.602, 12.259], [5.866, 1.59, 12.252], [6.447, 4.782, 16.119], [8.431, 4.777, 16.131], [9.11, 6.342, 15.138], [5.759, 6.273, 15.076], [6.442, 3.178, 13.268], [8.43, 3.187, 13.272], [9.101, 4.768, 12.304], [5.76, 4.785, 12.421], [6.5, 1.598, 16.172], [8.672, 1.597, 16.147], [9.101, 3.214, 15.125], [5.761, 3.288, 15.076], [1.264, 3.19, 18.989], [3.211, 3.198, 19.026], [3.877, 4.753, 18.027], [0.634, 4.765, 18.014], [1.277, 1.593, 21.911], [3.243, 1.593, 21.917], [3.818, 3.157, 20.89], [0.719, 3.169, 20.87], [1.278, 6.346, 18.993], [3.241, 6.34, 19.015], [3.802, 1.602, 18.044], [0.705, 1.592, 18.026], [1.265, 4.768, 21.892], [3.259, 4.752, 21.899], [3.801, 0.001, 20.906], [0.707, 0.009, 20.88], [6.469, 3.195, 19.03], [8.454, 3.183, 19.025], [9.026, 4.784, 18.01], [5.866, 4.772, 18.004], [6.447, 1.6, 21.871], [8.431, 1.595, 21.882], [9.11, 3.16, 20.889], [5.759, 3.091, 20.828], [6.442, 6.36, 19.02], [8.43, 0.005, 19.023], [9.101, 1.586, 18.056], [5.76, 1.603, 18.173], [6.5, 4.78, 21.923], [8.672, 4.779, 21.898], [9.101, 0.032, 20.876], [5.761, 0.106, 20.828]]}, "superlattice_after_relaxing": {"cell_A": [[10.362, 0.0, 0.0], [0.0, 6.364, 0.0], [0.0, 0.0, 22.833]], "symbols": ["Zn", "O", "Zn", "O", "Zn", "O", "Zn", "O", "Zn", "O", "Zn", "O", "Zn", "O", "Zn", "O", "Zn", "O", "Zn", "O", "Zn", "O", "Zn", "O", "Zn", "O", "Zn", "O", "Zn", "O", "Zn", "O", "Zn", "O", "Zn", "O", "Zn", "O", "Zn", "O", "Zn", "O", "Zn", "O", "Zn", "O", "Zn", "O", "Zn", "O", "Zn", "O", "Zn", "O", "Zn", "O", "Zn", "O", "Zn", "O", "Zn", "O", "Zn", "O", "Mg", "O", "Zn", "O", "Zn", "O", "Mg", "O", "Zn", "O", "Zn", "O", "Zn", "O", "Zn", "O", "Zn", "O", "Zn", "O", "Zn", "O", "Zn", "O", "Zn", "O", "Zn", "O", "Cd", "O", "Zn", "O", "Mg", "O", "Zn", "O", "Zn", "O", "Mg", "O", "Zn", "O", "Zn", "O", "Zn", "O", "Zn", "O", "Zn", "O", "Zn", "O", "Zn", "O", "Zn", "O", "Zn", "O", "Zn", "O", "Cd", "O", "Zn", "O"], "positions_A": [[1.278, 0.021, 1.895], [3.244, 6.389, 1.913], [3.881, 1.588, 0.908], [0.643, 1.591, 0.895], [1.275, 4.771, 4.729], [3.246, 4.771, 4.743], [3.864, 6.368, 3.775], [0.654, 0.0, 3.756], [1.275, 3.181, 7.577], [3.244, 3.182, 7.592], [3.861, 4.769, 6.612], [0.656, 4.769, 6.596], [1.274, 1.592, 10.426], [3.247, 1.587, 10.432], [3.861, 3.179, 9.458], [0.656, 3.176, 9.44], [1.28, 3.161, 1.894], [3.245, 3.158, 1.91], [3.803, 4.777, 0.937], [0.718, 4.773, 0.919], [1.272, 1.589, 4.738], [3.241, 1.59, 4.757], [3.864, 3.175, 3.773], [0.654, 3.177, 3.755], [1.273, -0.006, 7.579], [3.243, 6.358, 7.587], [3.859, 1.589, 6.621], [0.658, 1.587, 6.604], [1.27, 4.764, 10.422], [3.241, 4.771, 10.425], [3.859, 6.361, 9.45], [0.659, -0.002, 9.445], [6.458, 0.032, 1.951], [8.434, 6.365, 1.896], [9.033, 1.591, 0.902], [5.865, 1.593, 0.9], [6.451, 4.772, 4.743], [8.426, 4.771, 4.739], [9.045, 6.365, 3.771], [5.836, 0.017, 3.806], [6.454, 3.183, 7.58], [8.427, 3.18, 7.583], [9.046, 4.769, 6.606], [5.835, 4.77, 6.607], [6.452, 1.587, 10.413], [8.428, 1.588, 10.428], [9.048, 3.175, 9.444], [5.834, 3.173, 9.436], [6.457, 3.152, 1.953], [8.434, 3.182, 1.896], [9.111, 4.773, 0.96], [5.757, 4.774, 1.144], [6.462, 1.59, 4.784], [8.434, 1.589, 4.752], [9.045, 3.176, 3.771], [5.836, 3.163, 3.807], [6.456, -0.007, 7.579], [8.429, 6.357, 7.586], [9.05, 1.586, 6.619], [5.83, 1.588, 6.63], [6.459, 4.772, 10.38], [8.433, 4.769, 10.419], [9.051, 6.364, 9.448], [5.832, 0.004, 9.433], [1.269, -0.005, 13.239], [3.217, -0.003, 13.271], [3.871, 1.574, 12.299], [0.653, 1.579, 12.289], [1.283, 4.778, 16.15], [3.25, 4.787, 16.154], [3.816, 6.349, 15.133], [0.728, 6.356, 15.116], [1.275, 3.179, 13.24], [3.245, 3.182, 13.254], [3.868, 4.786, 12.292], [0.652, 4.778, 12.286], [1.276, 1.588, 16.137], [3.274, 1.582, 16.134], [3.809, 3.199, 15.142], [0.714, 3.192, 15.13], [6.471, -0.023, 13.226], [8.452, -0.005, 13.284], [9.044, 1.596, 12.292], [5.847, 1.584, 12.277], [6.454, 4.785, 16.094], [8.436, 4.776, 16.128], [9.117, 6.338, 15.136], [5.752, 6.255, 15.026], [6.452, 3.203, 13.213], [8.432, 3.182, 13.286], [9.045, 4.762, 12.281], [5.838, 4.778, 12.224], [6.488, 1.596, 16.113], [8.662, 1.591, 16.142], [9.107, 3.209, 15.131], [5.768, 3.307, 15.024], [1.277, 3.196, 18.974], [3.221, 3.205, 19.013], [3.889, 4.757, 18.01], [0.647, 4.765, 18.006], [1.287, 1.594, 21.877], [3.252, 1.61, 21.884], [3.825, 3.177, 20.87], [0.728, 3.177, 20.848], [1.288, 6.347, 18.978], [3.254, 6.346, 18.998], [3.819, 1.61, 18.034], [0.713, 1.598, 18.02], [1.274, 4.777, 21.866], [3.271, 4.766, 21.877], [3.819, 0.016, 20.886], [0.71, 0.011, 20.859], [6.475, 3.198, 19.01], [8.46, 3.182, 19.01], [9.036, 4.781, 18.001], [5.876, 4.774, 17.981], [6.457, 1.608, 21.849], [8.438, 1.594, 21.855], [9.117, 3.161, 20.871], [5.765, 3.106, 20.815], [6.451, 6.361, 19.002], [8.437, 0.001, 19.008], [9.105, 1.583, 18.045], [5.779, 1.604, 18.137], [6.493, 4.779, 21.958], [8.666, 4.774, 21.882], [9.101, 0.024, 20.86], [5.78, 0.097, 20.819]]}, "run_times": ["r²SCAN+rVV10 relaxation of a strained layer in VASP, 2 runs (4 to 32 atoms): 139 to 2,361 s each on 16 vCPUs (AMD EPYC).", "r²SCAN and HSE06 levels of a strained layer in VASP, 2 runs (4 to 32 atoms): 332 to 4,381 s each on 16 vCPUs (AMD EPYC).", "r²SCAN levels of a strained layer, without and with spin–orbit coupling, in VASP, 2 runs (4 to 32 atoms): 54 to 953 s each on 16 vCPUs (AMD EPYC, Intel Xeon).", "r²SCAN relaxation of the superlattice in VASP (128 atoms): 2,638 s on 60 vCPUs (AMD EPYC)."]}